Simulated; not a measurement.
{"material": "amorphous Si₈₁Al₁₃B₆ oxide", "nominal_atomic_percent": {"Al": 4.48, "B": 2.07, "O": 65.58, "Si": 27.88}, "how_its_cells_were_made": "The learned potential PET-MAD-S 1.6 cooled 6 melts of about 99 atoms (starting temperature 4300 to 4500 K) at 120 K/ps, with its pressure corrected to DFT's, to 45% of their starting temperature, and then to 300 K in a few ps. VASP, in r²SCAN+rVV10 without spin, then relaxed each glass's atoms and volume at 0 K. Springs kept the hot anions from pairing. So fast a quench leaves more disorder than a real glass has, and the composition may really crystallise or unmix.", "cells": 6, "density": {"method": "The volume that VASP's r²SCAN+rVV10 gave after the learned potential's quench.", "known_error": "It was 4% from the measured density (root mean square) in 45 oxide glasses and dense films.", "g_per_cm3": 2.21}, "thermal_conductivity": {"method": "Calculated by the harmonic theory of Allen and Feldman, in r²SCAN+rVV10 without spin, by our plane-wave PAW DFT code. That relaxed each cell's atoms again at its volume, to 0.003 eV/Å, and found its force constants by perturbation theory, at 500 eV and Γ. They were interpolated to 4×4×4 wavevectors, with the long-ranged forces of the Born charges. A mode's diffusivity sums its couplings to the others by the heat flux, and we gave that sum's delta function a Gaussian's standard deviation of 1.5 meV, which is four spacings of the lower half of the modes. The modes have Bose–Einstein statistics, and the structure is frozen at every temperature. Anharmonicity, the long free paths of sound waves, any electrons' heat and a film's interfaces are left out.", "known_error": "It usually reads low, and it failed its check on films. For about 55 bulk oxide glasses at room temperature, it gave a median 0.8 of the measured value, and 0.65 to 1.1 for eight in ten. About a quarter of those were measured as diffusivities, which we multiplied by our own heat capacities. For 19 oxide and nitride films the median was 0.8 too, but that range was 0.5 to 1.6, and it predicted the changes between one laboratory's films no better than assuming none. In–Zn and In–Ga–Zn oxides read 0.45 to 0.75, and no oxide of Hf or Zr could be checked. Other temperatures are nearly unchecked, and the cold values can be much lower still, as Si₃N₄'s was at 100 K.", "numerical_tests": "In tests on three to fourteen oxide cells each, other k-points, a higher cutoff or HSE06 moved the value at 300 K by under 2%. Twice the atoms moved Al₂O₃'s by 2%, and SiO₂'s by −1 ± 8%. VASP's force constants, with our own sum, agreed within 3% in two cells.", "at_300_k_w_per_m_k": 0.925, "its_standard_error_over_the_cells": 0.03, "by_cell_at_300_k_w_per_m_k": {"1": 0.833, "2": 0.861, "3": 0.934, "4": 1.04, "5": 0.918, "6": 0.961}, "thermal_diffusivity_at_300_k_mm2_per_s": 0.559, "by_temperature_w_per_m_k": {"100 K": 0.464, "150 K": 0.642, "200 K": 0.766, "250 K": 0.856, "300 K": 0.925, "400 K": 1.02, "500 K": 1.08, "600 K": 1.12}}, "minimum_thermal_conductivity": {"method": "Cahill and Pohl's formula, for comparison, with the speeds of sound from Voigt's averages of VASP's r²SCAN+rVV10 elastic constants. For those a learned potential proposed how the ions follow a strain.", "known_error": "For about 75 oxides and nitrides, the value at 300 K was a median 1.0 times the measured one, and 0.7 to 1.6 for eight in ten. Such cells' Young's moduli average about a fifth under the measured ones, so the speeds are probably a tenth low.", "longitudinal_and_transverse_speeds_km_per_s": [5.68, 3.5], "at_300_k_w_per_m_k": 1.0, "at_high_temperature_w_per_m_k": 1.2}, "thermodynamics": {"method": "Our harmonic sums over the same r²SCAN+rVV10 modes of our DFT code, at constant volume.", "known_error": "They weren't checked against measurements. They leave out anharmonicity, expansion, the glass transition and the configurational entropy.", "heat_capacity_j_per_g_k": {"100 K": 0.267, "150 K": 0.419, "200 K": 0.548, "250 K": 0.656, "300 K": 0.747, "400 K": 0.887, "500 K": 0.984, "600 K": 1.05}, "vibrational_entropy_at_300_k_j_per_k_and_mole_of_atoms": 14.2, "zero_point_energy_mev_per_atom": 105.0}, "vibrations": {"method": "Our sums over the same harmonic r²SCAN+rVV10 modes and Allen–Feldman diffusivities of our DFT code, with the cells pooled. A participation ratio is 1 where all atoms share a mode's energy equally.", "known_error": "They weren't checked against measurements. In four cells of various glasses, VASP's wavenumbers agreed within about 5 cm⁻¹ (root mean square). So small a cell describes the lowest band poorly, and overstates a localised mode's participation ratio.", "columns": ["per cent of the modes", "their mean diffusivity in mm²/s", "per cent of the conductivity at 300 K", "their mean participation ratio at Γ", "per cent of the infrared intensity at Γ, by the Born charges of every cell"], "by_wavenumber_per_cm": {"0 to 100": [6.2, 0.995, 18.5, 0.49, 0.1], "100 to 200": [11.3, 0.839, 27.4, 0.52, 0.3], "200 to 300": [11.8, 0.643, 20.4, 0.47, 1.1], "300 to 400": [13.4, 0.462, 14.9, 0.48, 3.7], "400 to 500": [11.2, 0.324, 7.6, 0.44, 10.3], "500 to 600": [5.2, 0.315, 2.9, 0.39, 3.0], "600 to 700": [5.7, 0.382, 3.1, 0.32, 3.2], "700 to 800": [7.1, 0.317, 2.5, 0.31, 5.4], "800 to 900": [6.4, 0.167, 1.0, 0.22, 6.1], "900 to 1000": [2.5, 0.039, 0.1, 0.07, 6.0], "1000 to 1100": [8.1, 0.151, 0.6, 0.18, 36.8], "1100 to 1200": [7.3, 0.254, 0.7, 0.21, 16.4], "1200 to 1300": [2.8, 0.234, 0.2, 0.13, 3.3], "1300 to 1400": [0.4, 0.068, 0.0, 0.04, 1.2], "1400 to 1500": [0.6, 0.064, 0.0, 0.03, 2.8], "1600 to 1700": [0.1, 0.043, 0.0, 0.02, 0.3]}}, "dielectric_response": {"method": "Perturbation theory in r²SCAN+rVV10 by our DFT code, on a shifted 2×2×2 mesh, with the ions' part from the harmonic modes at Γ. One soft mode can dominate that part in a cell, so these are medians over every cell.", "known_error": "These weren't themselves checked against measurements. In 356 oxide cells both constants were a median 2% above those of a method in VASP, whose static constant erred by about 25% against measured oxides. That one was 1.6 to 1.8 times too high for five of nine films with much La or Zr, and only 0.4 to 0.6 of the four highest measured constants, those of Nb₂O₅, SrTa₂O₆, LaLuO₃ and a bismuth borate.", "electronic_dielectric_constant": 2.15, "static_dielectric_constant": 3.98, "mean_born_charges_e": {"Al": 2.6, "B": 2.15, "O": -1.6, "Si": 3.21}}, "run_times": ["r²SCAN+rVV10 relaxation, perturbation theory with a field and Allen–Feldman sums in our DFT code, 6 runs (99 to 101 atoms): 386 to 516 s each on 16 vCPUs (AMD EPYC)."]}